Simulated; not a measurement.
{"formula": "CeOsSi3", "space_group": "I4mm", "property": "magnetic ordering temperature, exchange couplings and magnons", "method": {"name": "r²SCAN linear response, with a classical Monte Carlo", "program": "The DFT code and UppASD 6.0.2"}, "notes": ["The spins are turned slightly, with all the electrons free to relax, and the energy is mapped on E = −Σ J e·e over pairs of unit vectors, so a positive J favours parallel spins.", "The response is on a k-mesh of 486 points, with 112 empty bands and a smearing of 0.1 eV.", "The Curie–Weiss temperature is much rougher than an ordering temperature, and can have the wrong sign where couplings compete.", "The remaining notes are on the crystal's structure and ground state.", "r²SCAN leaves the 4f electron of trivalent Ce at the Fermi level, which can make an insulator a metal. A partly filled 4f shell has several states in r²SCAN, and a calculation can end in one that is up to 0.1 eV per atom above the lowest.", "r²SCAN can give a metal moments that are too large, or that the real one lacks, and can choose the wrong order."], "caution": "Some of these results are doubtful; see the notes after them.", "values": {"neel_temperature_K": null}, "structure": {"cell": {"a": 4.211, "c": 9.985}, "sites": [["Ce", "2a", 0, 0, 0], ["Os", "2a", 0, 0, 0.3391], ["Si", "2a", 0, 0, 0.5734], ["Si", "4b", 0, 0.5, 0.2314]], "relaxed_in": "r²SCAN", "starting_structure": "a calculated one from the Materials Project"}, "measured": ["Measurements find no magnetic order (quoted by Kimura and Bonalde, arXiv:1201.1648, 2012)."], "ground_state": {"method": "r²SCAN", "program": "dft", "energy_above_hull_meV_per_atom": 0, "magnetic_order": "antiferromagnetic", "kind_of_order_is_decided_in_this_method": false}, "notes_on_the_results": {"notes": ["Because of the f moments of Ce, none of the figures below is given as a value.", "In this calculation it is a metal. Its spins are Ce 0.67 μB, with what they induce around them. Spin–orbit coupling is left out, and the functional describes the f moments of Ce badly, so what follows may be far from the truth.", "The chief couplings in meV, each with the first atom's number of such neighbours and how their spins lie: Ce–Ce +0.68 (4 at 4.21 Å, parallel), −0.35 (8 at 5.81 Å, opposed), +0.31 (4 at 5.96 Å, parallel), +0.07 (16 at 8.32 Å, opposed), −0.04 (8 at 9.42 Å, parallel), +0.09 (8 at 10.84 Å, parallel). They are chosen by strength, number and nearness, and the strongest left out is Ce–Ce +0.11 (2 at 9.99 Å, parallel).", "All of one atom's couplings add up to: Ce +5.85 meV. In such a sum each counts as positive where it favours this order. The model fades them out between 7 and 14 Å, and each sum is of the faded ones, though the chief couplings are given whole. In the model, parallel spins lie 1.6 meV per spin above this order, with the structure held.", "In the model this order is stable against every small turn, so no spiral, canting or other order lies lower.", "In a classical Monte Carlo (UppASD) it orders at 17 K, against 23 K in mean field. Moments this small change their size as they turn, which the model leaves out, so the temperatures may be wrong by a factor of two or more. The Curie–Weiss temperature is +10 K.", "Magnons, by UppASD's linear spin-wave theory without anisotropy: their band is 22 meV wide, and long waves travel at 5.6 km/s in the fastest direction and 2.5 in the slowest. The higher magnons would be broadened by the electrons' spin flips.", "The remaining notes are on the crystal's structure and ground state.", "The magnetic order is undecided, since the lowest states are too close to rank with confidence."]}, "run_times": {"this_property": ["r²SCAN single point (10 atoms, 100 k-points, spin-polarised, light settings): 28 s on 4 vCPUs (AMD EPYC).", "r²SCAN single point with exchange couplings (10 atoms, 486 k-points, spin-polarised): 7.1 min on 16 vCPUs (AMD EPYC).", "UppASD, classical Heisenberg Monte Carlo temperature scan with the model's ground state and spin waves (2 spins and 142 couplings per cell, supercells of some thousands of spins): 24 s on 16 vCPUs (AMD EPYC).", "Together these used 2.0 vCPU-hours."]}}